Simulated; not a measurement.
{"property": "XPS core-level shifts at a defect", "host": "rock-salt MgO", "formula": "MgO", "space_group": "Fm-3m", "defect": "N on a site of O", "symbol": "N_O(-1)", "charge": -1, "series": ["Core-level shifts of the host's atoms around a guest on a site of O in rock-salt MgO"], "method": "Every value is calculated by DFT, and not measured, in the plane-wave PAW program VASP 6.6.1. The cell has 160 sites, on a lattice from r²SCAN in our DFT code, with one mean-value k-point, a cutoff of 410 eV and the PAW files Mg_GW, N and O. The start is the lowest state of this charge in an earlier search of many sites, shapes and spins, in r²SCAN and HSE06. Its relaxation is in the meta-GGA r²SCAN, as a closed shell. That state's bonds, charges and core levels are used to choose at most three atoms, within 5.5 Å of the defect. On that structure, r²SCAN, the screened hybrid HSE06 and the GGA PBEsol give each one's binding energy as the difference of two total energies (ΔSCF), without and with a whole core hole. Its electron leaves the cell, the valence electrons relax, and the atoms and the other core electrons are held. The hole has no spin, and there is no spin–orbit coupling. Such an energy holds a constant of the PAW file, so only its shift is given, from a reference in the same supercell. Our own code aligns each cell with the perfect one by its far atoms' core levels, and takes out the potential of a charged defect's images, as Kumagai and Oba's point charges (Phys. Rev. B 89, 195205) in the crystal's calculated static permittivity. Bader charges are from critic2, with the smooth valence density summed in the whole density's basins, so they can differ from all-electron ones. The warm-ups start from neutral atoms' density, which in a charged cell draws a harmless warning from VASP's mixer (BRMIX).", "definitions": "A positive shift is to a higher binding energy. It's that between two peaks of one sample, with one Fermi level, in the limit of few defects. A defect that moves the Fermi level also moves all the peaks together, which isn't counted. A charged defect's own potential is counted, with no screening by free carriers or by a nearby defect of the other sign. The initial-state part is from the Kohn–Sham core level in the ground state, and the screening part is the rest, which is negative where the electrons screen the hole better than at the reference. The final state is the one that an SCF with a closed shell reached, and there are no satellites, widths or intensities. Few atoms lie beside a dilute defect, so a shift doesn't show that its peak could be seen. A small v is a vacancy.", "lab_check": "This method missed its lab check, whose mark was a mean miss of 25%. On 36 shifts of a host's atom with one or two known bonds changed, r²SCAN's mean miss was 0.63 eV, or 56% of the measured shifts' mean size (59% in HSE06 and 52% in PBEsol). Of the 34 that were measured at 0.3 eV or more, it gave 33 the right sign and 1 almost no shift, but it gave the smaller shift of Si–H in silicon the wrong sign. All are lines of O, C, Si, Ge or As, so no metal's line was checked, and none was measured at a lone defect in a bulk crystal. They are of the same bond at a surface, at an interface or in a film, where its strain, screening and charge differ. Our shift was too large in 13 of the 14 where our defect was charged (mostly O–H), and too small in 15 of the 22 where it was neutral. On 6 shifts between two forms of a guest, mostly in heavily doped or implanted samples, r²SCAN's mean miss was 2.55 eV (89%), with every sign right. Most of that miss is from two shifts in SiO₂ between forms of opposite charge, which it made about 2.5 times too large.", "known_error": "In our tests in r²SCAN, a cell about twice as large moved 35 shifts at 16 charged defects by a mean 0.02 eV (1.5% of their mean size) and at most 0.08, and 12 shifts at 6 neutral ones by a mean 0.04 eV (6%) and at most 0.15, at a deep defect in silicon. A cutoff of 600 eV with harder PAW files for the light elements moved 20 shifts by a mean 0.01 eV (0.7%). Like atoms' core levels in the perfect cells differ by up to 0.04 eV, and mostly by under 0.01, so a shift of under 0.1 eV means little. Searching 61 defects again, with three times the random moves, found a lower state at 7 of their 183 stable charges (4%).", "notes": ["N's own line isn't given, as this defect is the reference for N's other forms in this crystal.", "In our test on one pair of gas molecules, the frozen core of this PAW file for Mg made the Mg 2p shift 13% larger than all-electron ΔSCF's in PySCF."], "lines": [{"line": "Mg 2p", "atom": "Mg3", "which": "the Mg whose bonds the defect changes most, or one of several such, which is on or near a site of its own, 2.1 Å from the nearest part of the defect", "neighbours_in_r²SCAN": "1 N at 2.05 Å and 5 O at 2.14 to 2.15 Å", "Bader_charge_in_r²SCAN_e": 1.66, "against": "the line of Mg in the perfect crystal", "shift_eV": {"r²SCAN": -1.03, "HSE06": -1.02, "PBEsol": -0.97}, "agreement_between_methods": "The three methods agree on the sign. They span 0.06 eV, or 6% of their mean size.", "parts_in_r²SCAN_eV": {"initial_state": -0.92, "screening": -0.11}, "alignment_and_images_included_in_r²SCAN_eV": -0.36, "reference_sites_in_r²SCAN": [{"neighbours": "6 O at 2.10 Å", "Bader_charge_e": 1.67}]}, {"line": "O 1s", "atom": "O17", "which": "of the O at and around the defect, the one with the largest initial-state shift, which is on or near a site of its own, 3.0 Å from the nearest part of the defect", "neighbours_in_r²SCAN": "6 Mg at 2.06 to 2.14 Å", "Bader_charge_in_r²SCAN_e": -1.67, "against": "the line of O in the perfect crystal", "shift_eV": {"r²SCAN": -0.54, "HSE06": -0.54, "PBEsol": -0.53}, "agreement_between_methods": "The three methods agree on the sign. They span 0.01 eV, or 2% of their mean size.", "parts_in_r²SCAN_eV": {"initial_state": -0.52, "screening": -0.02}, "alignment_and_images_included_in_r²SCAN_eV": -0.35, "reference_sites_in_r²SCAN": [{"neighbours": "6 Mg at 2.10 Å", "Bader_charge_e": -1.67}]}], "structure_in_r²SCAN": {"shape": "One N lies on a 6-fold site of O, with 6 Mg at 2.05 Å.", "largest_force_eV_per_Å": 0.01, "triplet_above_the_closed_shell_at_this_structure_and_k_point_eV": 5.31, "nearest_and_most_shifted_atoms": {"columns": "atom, x, y and z (Å from the defect's middle), Bader charge (e), and initial-state shift (eV; Mg 2p and O 1s) from its own site in the perfect crystal, or for one of the defect's own atoms from its reference", "rows": ["N1 0.000 0.000 0.000 -2.31 –", "Mg2 0.000 -2.052 0.000 +1.66 -0.92", "Mg3 0.000 2.053 0.000 +1.66 -0.92", "Mg4 -2.053 0.000 0.000 +1.66 -0.92", "Mg5 0.000 0.000 -2.053 +1.66 -0.92", "Mg6 0.000 0.000 2.053 +1.66 -0.92", "Mg7 2.053 0.000 0.000 +1.66 -0.92", "O8 0.000 2.136 2.137 -1.67 -0.52", "O9 -2.137 2.136 0.000 -1.67 -0.52", "O10 0.000 -2.136 2.137 -1.67 -0.52", "O11 2.137 2.136 0.000 -1.67 -0.52", "O12 0.000 2.136 -2.137 -1.67 -0.52", "O13 2.137 -2.136 0.000 -1.67 -0.52", "O14 0.001 -2.136 -2.137 -1.67 -0.52", "O15 -2.137 -2.136 0.000 -1.67 -0.52", "O16 -2.137 0.000 2.136 -1.67 -0.52", "O17 2.138 0.000 -2.137 -1.67 -0.52"]}, "primitive_cell_Å": ["2.1019 -2.1019 0.0000", "-2.1019 0.0000 -2.1019", "2.1019 2.1019 0.0000"], "supercell_matrix": [[1, 4, 5], [-1, -2, 3], [3, -2, -1]], "nearest_image_Å": 12.6}, "run_times": ["r²SCAN relaxation in VASP, with core levels and a triplet's single point (160 atoms): 410 s on 16 vCPUs (AMD EPYC).", "r²SCAN relaxation of the perfect cell in VASP, with core levels and Bader charges (160 atoms): 262 s on 16 vCPUs (AMD EPYC).", "r²SCAN single point in VASP, and its Bader charges in critic2, 2 runs (160 atoms): 165 to 300 s each on 16 vCPUs (AMD EPYC).", "r²SCAN single points without a core hole and with each, in VASP, from a semilocal warm-up, 3 runs (160 atoms): 244 to 478 s each on 16 vCPUs (AMD EPYC, Intel Xeon).", "HSE06 single point without a core hole, in VASP, from a semilocal warm-up, 2 runs (160 atoms): 462 to 491 s each on 16 vCPUs (AMD EPYC).", "HSE06 single point with a core hole, in VASP, from a semilocal warm-up, 4 runs (160 atoms): 515 to 730 s each on 16 vCPUs (AMD EPYC).", "PBEsol single points without a core hole and with each, in VASP, from a semilocal warm-up, 3 runs (160 atoms): 115 to 170 s each on 16 vCPUs (AMD EPYC).", "PBEsol single point without a core hole, in VASP, from a semilocal warm-up (160 atoms): 59 s on 16 vCPUs (AMD EPYC)."]}